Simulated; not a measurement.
{"formula": "SrAg2MnS4", "space_group": "I-42m", "property": "relaxed structure and formation energy", "method": {"name": "r²SCAN", "program": "dft", "known_error": "On magnetic metals in our tests, it missed measured formation enthalpies by 0.08 eV per atom and volumes by 2% on average. Its competing phases and elements may have used any of our builds. Put on one zero, their energies agreed within 0.13 meV per atom in nine of ten, but about one magnetic run in fifty ended in another state."}, "notes": ["A learned potential took the relaxation's first steps, and DFT finished it. No distortion of lower symmetry was looked for, except any that an order of spins or orbitals brings, so the crystal may be unstable against one.", "The hull is built from a list of measured and predicted phases of these elements, in the same method. Most of those were relaxed by a learned potential and then loosely by DFT, which in a few left the potential's cell as it was.", "In our tests the cohesive energies of 22 transition metals missed by 0.4 eV per atom on average, and a compound carries its elements' errors in proportion.", "The states at the Fermi level are averaged over about 0.1 eV.", "Our list of phases has no other structure of this formula, so none was compared.", "Without a U, r²SCAN can turn an insulating sulfide or selenide with moments into a metal, as r²SCAN did GaV₄S₈ in our tests, though most such metals had no gap in HSE06 either.", "r²SCAN can give a metal moments that are too large, or that the real one lacks, and can choose the wrong order."], "values": {"formation_energy_eV_per_atom": -0.877, "energy_above_hull_meV_per_atom": 80, "cohesive_energy_eV_per_atom": 3.7, "band_gap_eV": 0.0, "states_at_fermi_level_per_eV_per_atom": 0.36, "unenhanced_sommerfeld_coefficient_mJ_per_K2_per_mol_of_atoms": 0.86, "density_g_per_cm3": 4.65, "volume_Å3_per_atom": 21.72, "magnetic_order": "ferromagnetic", "kind_of_order_is_decided_in_this_method": true, "net_moment_μB_per_formula_unit": 3.29, "dimensions_of_bonding": 3, "is_polar": false, "nearest_neighbours_Å": {"Mn–S": 2.29, "Ag–S": 2.53, "Sr–S": 3.15}, "neighbours": {"Ag": "4 S at 2.53 Å [AgS₄, with angles of 94 and 151°]", "Sr": "8 S (4 at 3.15 and 4 at 3.16 Å) [SrS₈ triangular dodecahedron]", "Mn": "4 S at 2.29 Å [MnS₄ tetrahedron, angles 107 to 114°]", "S": "1 Mn at 2.29 Å, 2 Ag at 2.53 Å and 2 Sr at 3.15 and 3.16 Å"}, "shortest_distances_of_other_pairs_Å": {"Ag–Ag": 3.76, "Sr–Mn": 3.76, "Ag–Sr": 3.88, "Ag–Mn": 3.88}, "lowest_mixture_of_other_formulas": [{"formula": "AgMn2S4", "space_group": "Fd-3m", "share_of_atoms": 0.438, "formation_energy_eV_per_atom": -0.697, "structure_is_by_analogy": true}, {"formula": "Ag2S", "space_group": "Cmcm", "share_of_atoms": 0.25, "formation_energy_eV_per_atom": -0.125, "structure_is_from": "the Materials Project"}, {"formula": "SrS", "space_group": "Fm-3m", "share_of_atoms": 0.25, "formation_energy_eV_per_atom": -2.464, "structure_is_from": "the Materials Project"}, {"formula": "AgS2", "space_group": "Pa-3", "share_of_atoms": 0.062, "formation_energy_eV_per_atom": -0.08, "structure_is_by_analogy": true}], "energy_above_that_mixture_meV_per_atom": 80}, "structure": {"cell": {"a": 6.801, "c": 7.513}, "sites": [["Ag", "4d", 0, 0.5, 0.25], ["Sr", "2a", 0, 0, 0], ["Mn", "2b", 0, 0, 0.5], ["S", "8i", 0.1992, 0.1992, 0.3338]], "relaxed_in": "r²SCAN", "before_relaxation": {"source": "a calculated one from the Alexandria database", "space_group": "I222", "cell": {"a": 6.751, "b": 6.927, "c": 7.516}, "sites": [["Ag", "4i", 0, 0, 0.2207], ["Sr", "2b", 0.5, 0, 0], ["Mn", "2d", 0, 0.5, 0], ["S", "8k", 0.1931, 0.3038, 0.8423]]}}, "notes_on_the_results": {"notes": ["The crystal's relaxation began in space group I222 with 8 atoms in the primitive cell, and ended within 0.03 Å of the higher symmetry of space group I-42m.", "Through its 4 S, Ag shares edges with 4 Sr, and corners with 4 Ag (Ag–S–Ag 143°) and 4 Mn. Through its 8 S, Sr shares edges with 8 Ag and 2 Mn, and corners with 8 Sr and 4 Mn. Through its 4 S, Mn shares edges with 2 Sr, and corners with 8 Ag and 4 Sr.", "The formation energy is relative to fcc Ag, fcc Sr (ferromagnetic in r²SCAN, unlike the real metal; the moments lower that metal by about 8 meV per Sr atom), antiferromagnetic δ-Mn (lower in r²SCAN than its usual form) and orthorhombic S₈."]}, "run_times": {"relaxation_and_ground_state": ["The learned potential PET-OMat, first guess at the structure, which DFT may not use (8 atoms): 8 s on 4 vCPUs (Intel Xeon).", "r²SCAN single point, 3 runs (spin-polarised): from 14 s (8 atoms, 4×4×4 k-mesh) to 27 s (16 atoms, 30 k-points) on 4 vCPUs (AMD EPYC), summing to 62 s.", "r²SCAN single point, 8 runs (spin-polarised): from 15 s (16 atoms, 128 k-points, light settings) to 69 s (32 atoms, 128 k-points) on 16 vCPUs (AMD EPYC), summing to 4.4 min.", "r²SCAN relaxation, 7 runs (spin-polarised): from 23 s (8 atoms, 6×6×6 k-mesh, 6 steps) to 2.4 min (32 atoms, 64 k-points, 7 steps) on 16 vCPUs, summing to 6.6 min.", "r²SCAN single point with band energies (8 atoms, 8×8×8 k-mesh, bands at 244 k-points, spin-polarised): 36 s on 16 vCPUs (AMD EPYC).", "Together these used 3.2 vCPU-hours."]}}